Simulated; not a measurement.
{"formula": "PtBi2", "space_group": "Pa-3", "property": "electron–phonon coupling and superconductivity", "method": {"name": "Harmonic phonons and their coupling to the electrons by linear response in r²SCAN, without spin–orbit coupling, and then the isotropic Eliashberg equations, with an assumed μ* of 0.13, the conventional value (arXiv:cond-mat/9604124), which we take at the phonons' root mean square energy", "program": "dft", "known_error": "In our tests on 39 superconductors it gave 0.3 to 5.5 times the measured transition temperature, and typically 1.3 times, on 20 its λ was typically 1.5 times the value inferred from experiment, and a few metals that hardly superconduct, or don't, got transitions of up to 12 K."}, "notes": ["The mesh of phonons stands for a supercell 12 Å wide. The electrons' smearing of 0.4 eV, with which the phonons were calculated, can hide a weak charge-density wave. For the sums over the Fermi surface, the phonons and their coupling were interpolated onto a much denser mesh.", "With an eighth of the points on the mesh for the Fermi surface, λ comes out within 1%. The full mesh's density of states is within 3% of the converged one. The phonons' own mesh wasn't refined. At q = (0.5, 0, 0) and q = (0.5, 0.5, 0.5) in the reciprocal axes of the cell that is given, where a distortion would double the primitive cell, the phonons are merely interpolated, so an instability there could be missed.", "Spin–orbit coupling is left out, which may matter with Pt and Bi.", "A transition temperature of zero means that none was found down to 0.1 K.", "The remaining notes are on the crystal's structure and ground state.", "A real form can lie above another if it is made at high pressure or temperature. DFT can also misrank two forms, as r²SCAN puts rutile above anatase, and hcp Co above bcc."], "values": {"electron_phonon_coupling_lambda": 0.23, "lambda_by_the_element_that_moves": {"Pt": 0.07, "Bi": 0.16}, "three_lowest_branches_share_of_lambda_percent": 19, "most_strongly_coupled_share_of_the_zone_that_gives_half_of_lambda_percent": 42, "superconducting_temperature_K": 0.0, "superconducting_temperature_at_other_mu_star_K": {"0.10": 0, "0.16": 0}, "superconducting_temperature_anisotropic_K": 0.0, "sommerfeld_coefficient_with_phonon_enhancement_mJ_per_K2_per_mol_of_formula_units": 2.4, "states_of_both_spins_at_fermi_level_per_eV_per_atom": 0.28, "plasma_energy_eV": 3.4, "root_mean_square_fermi_speed_1e6_m_per_s": 0.64, "coupling_weighted_logarithmic_mean_phonon_energy_meV": 8.9, "coupling_weighted_root_mean_square_phonon_energy_meV": 11, "lambda_times_mean_square_phonon_energy_meV2": 28, "phonon_energy_below_which_half_of_lambda_lies_meV": 9.2, "highest_phonon_energy_meV": 18}, "measured": ["The measured resistivity is 40 μΩ cm, at 300 K, by electrical transport measurements, on a single crystal (Gao et al., arXiv:1609.02626, 2016).", "The measured Sommerfeld coefficient is 2 mJ/K² per mole of formula units, by relaxation calorimetry, on a single crystal (Correa et al., arXiv:2204.02327, 2022).", "A measured resistivity includes scattering by defects, and in a magnet by spins.", "A measured coefficient includes the enhancement of the electrons' mass by phonons and by spin fluctuations.", "Measured: Sommerfeld coefficient 0.667 mJ/(K² mol of atoms) (by relaxation calorimetry, on a single crystal).", "Measured: superconducting temperature 0.15 K (β)."], "structure": {"cell": {"a": 6.734}, "sites": [["Pt", "4a", 0, 0, 0], ["Bi", "8c", 0.3709, 0.3709, 0.3709]], "relaxed_in": "r²SCAN+rVV10", "starting_structure": "a measured one from the Crystallography Open Database"}, "ground_state": {"method": "r²SCAN+rVV10", "program": "dft", "energy_above_hull_meV_per_atom": 7, "magnetic_order": "none"}, "notes_on_the_results": {"notes": ["The values aren't for the structure given, but for the one to which it relaxes again in r²SCAN without dispersion forces, where its volume is 1.6% larger.", "The remaining notes are on the crystal's structure and ground state.", "The crystal lies 7 meV per atom above another structure of this formula, one from the Materials Project in space group Pbca.", "Spin–orbit coupling takes the ground state's density of states at the Fermi level from 0.27 to 0.20 per eV per atom."]}, "run_times": {"this_property": ["r²SCAN single point, 2 runs (12 atoms): 4 s (32 k-points) and 11 s (432 k-points) on 4 vCPUs (AMD EPYC).", "r²SCAN relaxation (12 atoms, 128 k-points, 6 steps): 12 s on 16 vCPUs (Intel Xeon).", "r²SCAN DFPT electron–phonon coupling with its ground state, Boltzmann resistivity and Eliashberg equations (12 atoms, 108 k-points, 4-point q-mesh, 2,048-point fine k- and q-mesh): 21 min on 60 vCPUs (AMD EPYC).", "Together these used 21 vCPU-hours."]}}